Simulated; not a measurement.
{"formula": "CaMn2P2", "space_group": "P-3m1", "property": "relaxed structure and formation energy", "method": {"name": "r²SCAN", "program": "dft", "known_error": "On compounds other than oxides and halides in our tests, it missed measured formation enthalpies by 0.06 eV per atom and volumes by 1.6% on average. Its competing phases and elements may have used any of our builds. Put on one zero, their energies agreed within 0.13 meV per atom in nine of ten, but about one magnetic run in fifty ended in another state."}, "notes": ["A learned potential took the relaxation's first steps, and DFT finished it. No distortion of lower symmetry was looked for, except any that an order of spins or orbitals brings, so the crystal may be unstable against one.", "The hull is built from a list of measured and predicted phases of these elements, in the same method. Most of those were relaxed by a learned potential and then loosely by DFT, which in a few left the potential's cell as it was.", "In our tests the cohesive energies of 22 transition metals missed by 0.4 eV per atom on average, and a compound carries its elements' errors in proportion.", "Its gap is called direct or indirect in the zone of the magnetic cell, which is 4 times as large as the crystal's primitive cell and folds its bands.", "r²SCAN can choose the wrong magnetic order, or give one to a crystal that really has none."], "caution": "Some of these results are doubtful; see the notes after them.", "structure": {"cell": {"a": 4.05, "c": 6.836}, "sites": [["Ca", "1a", 0, 0, 0], ["Mn", "2d", "1/3", "2/3", 0.3737], ["P", "2d", "1/3", "2/3", 0.734]], "relaxed_in": "r²SCAN", "before_relaxation": {"source": "a calculated one from the Materials Project", "space_group": "P-3m1", "cell": {"a": 3.795, "c": 6.782}, "sites": [["Ca", "1a", 0, 0, 0], ["Mn", "2d", "1/3", "2/3", 0.3834], ["P", "2d", "1/3", "2/3", 0.718]]}}, "values": {"formation_energy_eV_per_atom": -0.989, "energy_above_hull_meV_per_atom": 0, "cohesive_energy_eV_per_atom": 4.05, "band_gap_eV": 0.91, "gap_is_direct": true, "least_direct_gap_eV": 0.91, "density_g_per_cm3": 3.62, "volume_Å3_per_atom": 19.42, "magnetic_order": "antiferromagnetic", "kind_of_order_is_decided_in_this_method": true, "net_moment_μB_per_formula_unit": 0.0, "dimensions_of_bonding": 3, "is_polar": false, "nearest_neighbours_Å": {"Mn–P": 2.45, "Ca–P": 2.96}, "neighbours": {"Ca": "6 P at 2.96 Å [CaP₆ octahedron, angles 86 to 94°]", "Mn": "4 P (3 at 2.45 and 1 at 2.46 Å) and 3 Mn at 2.91 Å [MnP₄ tetrahedron]", "P": "4 Mn (3 at 2.45 and 1 at 2.46 Å) and 3 Ca at 2.96 Å"}, "shortest_distances_of_other_pairs_Å": {"Ca–Mn": 3.46}, "lowest_mixture_of_other_formulas": [{"formula": "Mn2P", "space_group": "Pnma", "share_of_atoms": 0.486, "formation_energy_eV_per_atom": -0.553, "structure_is_by_analogy": true}, {"formula": "CaMnP2", "space_group": "Amm2", "share_of_atoms": 0.267, "formation_energy_eV_per_atom": -0.95, "structure_is_from": "our own calculations"}, {"formula": "Ca14MnP11", "space_group": "Iba2", "share_of_atoms": 0.248, "formation_energy_eV_per_atom": -1.315, "structure_is_from": "the Materials Project"}], "energy_above_that_mixture_meV_per_atom": -141}, "measured": ["The measured magnetic order is antiferromagnetic, in a cycloid with k = (1/6, 1/6, 0), at 6 K, by neutron diffraction, on a single crystal (Islam et al., arXiv:2205.04492, 2022).", "The measured ordered moment of its Mn atoms is 4.2 ± 0.5 μB, at a low temperature, by neutron diffraction, on a single crystal (Islam et al., arXiv:2205.04492, 2022).", "The measured Néel temperature is 69.8 K, by magnetic susceptibility and heat capacity, on a single crystal (Sangeetha et al., arXiv:2105.02394, 2021).", "The measured direction of the moments is in the basal plane, turning in a cycloid, at 5 K, by neutron diffraction, on a single crystal (Islam et al., arXiv:2501.02122, 2025).", "A real order can be non-collinear, or repeat over a longer distance than any of the few arrangements that are calculated.", "An ordered moment that is measured by neutrons includes the orbital part, and in an antiferromagnet is lowered by zero-point fluctuations of the spins, while a calculated one is the spin within a sphere."], "notes_on_the_results": {"notes": ["Through its 6 P, Ca shares edges with 6 Ca and 6 Mn, and corners with 12 Mn. Through its 4 P, Mn shares edges with 3 Ca and 3 Mn, and corners with 6 Ca and 6 Mn (Mn–P–Mn 111°).", "The formation energy is relative to fcc Ca, antiferromagnetic δ-Mn (lower in r²SCAN than its usual form) and black P (measured enthalpies usually start from red P or else from white P, which lies higher).", "The Mn₂P in the mixture lies 18 meV per atom below a measured form, which is in space group P-62m (COD 1539073).", "Another structure of this formula, one built by analogy with a form of CaFe₂P₂, in space group I4/mmm, lies 68 meV per atom above the crystal.", "In its magnetic order, a distortion strains the crystal by up to 0.3% and shifts atoms by up to 0.03 Å, which is averaged out in the structure that is given.", "Without a U, the gap in r²SCAN of a compound with moments on an open d shell can be several times too narrow."]}, "run_times": {"relaxation_and_ground_state": ["r²SCAN single point, 13 runs: from 6 s (5 atoms, 576 k-points, light settings) to 19 s (5 atoms, 1,352 k-points, spin-polarised) on 4 vCPUs (AMD EPYC), summing to 2.4 min.", "r²SCAN single point, 14 runs (spin-polarised): from 5 s (10 atoms, 288 k-points, light settings) to 27 s (20 atoms, 144 k-points) on 16 vCPUs (AMD EPYC), summing to 2.6 min.", "r²SCAN relaxation, 8 runs (spin-polarised): from 7 s (5 atoms, 576 k-points, 7 steps) to 24 s (20 atoms, 50 k-points, 6 steps) on 16 vCPUs (AMD EPYC), summing to 1.9 min.", "r²SCAN single point with band energies, 2 runs (20 atoms, 144 k-points, spin-polarised): 14 s (bands at 5 k-points) and 38 s (bands at 102 k-points) on 16 vCPUs (AMD EPYC).", "Together these used 94 vCPU-minutes."]}}